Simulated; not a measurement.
{"film": "amorphous In–Ga oxide (In:Ga = 1:1)", "defect": "one added H", "method": "Plane-wave PAW DFT in VASP 6.6.1, with the potentials In_d, Ga_d_GW, Zn, O and H, at 450 eV, in a periodic amorphous cell of about 72 metal atoms, made self-consistent at the one k-point (¼, ¼, ¼). Each run begins with a rough one in PBEsol, which in a charged cell gives a BRMIX warning, as it starts from neutral atoms. Every run is a single point at a structure that r²SCAN relaxed in our DFT code, in a cell that a learned potential had quenched. A defect's structure is a minimum from a search about one site. It needn't be the lowest there, nor its charge the stable one. The cell has one defect for about 100 O, and a uniform background cancels any charge. Its O are matched to the perfect film's by the least movement, which also names any vacant site, and a distance from the defect is from the nearest of that site and its H. r²SCAN and LAK are meta-GGAs, and HSE06 is a screened hybrid. A shift is a core electron's binding energy, as XPS sees it, less its element's mean in the perfect cell. An initial-state shift has no hole, and is that of the depth of r²SCAN's 1s level, for the metals too. A shift with the hole comes from the cost in total energy of taking an electron from one atom's O 1s, In 3d, Ga 2p or Zn 2p shell and out of the cell, while the valence electrons relax, without spin, and the atoms and the other core electrons are held. That cost less the 1s level's depth is set against its mean over eight O, or two atoms of that metal, drawn at random from the perfect cell, and the difference is added to the initial-state shift. A defect's cell is aligned with the perfect one on the levels of the half of the atoms that lie furthest from the defect. The atoms described are any hydroxyl's O, the nearest metal to any H on metal and, where electrons are trapped, the nearby metal or pair of metals whose spheres gain most s electrons in r²SCAN. Beside an H, those must also match the metals that hold the electrons in our DFT code. If that leaves no O or no metal, the most changed one is added, which is that within 4 Å whose 1s level the defect moves most, up or down. In, Ga and Zn count as bonded to O within 2.65, 2.35 and 2.5 Å, and to H within 2.45, 2.2 and 2.25, and H to O within 1.3.", "film's_making": "The film is modelled by 8 cubic, periodic and stoichiometric cells of 180 atoms, with no surface and no hydrogen of their own. A learned potential cooled each from a melt, at 10 K/ps from 1,900 to 700 K, at no pressure. r²SCAN relaxed the cells to zero pressure, though a cube keeps a shear stress of about 1 GPa, and aged them: it put a vacancy (neutral, and +2) or a proton at each O, or a hydride beside each metal atom, relaxed, undid that and relaxed again, and kept any form that was over 0.04 eV lower with no O–O or metal–metal bond. A wider search can still find lower ones. A sputtered or ALD film isn't made so, and its structure may differ.", "known_errors": "An initial-state shift can have the wrong sign beside a defect: in our first 450 or so defects, r²SCAN's hole added 0.4 to 1.0 eV at a hydroxyl, and took 0.3 to 1.0 eV from a metal with trapped electrons, 0.2 ± 0.1 from a hydride's metal and 0.1 ± 0.2 from an O beside a vacancy. Beside a charged defect that was alone, with no free carriers, the shifts would be roughly 0.2 eV higher for each positive charge and lower for each negative one, which can be 100% of them, and that isn't added. The few drawn atoms leave the zero of the shifts with a hole unsure by about 0.04 eV, or 8% of a shift of 0.5 eV. In five defects' cells, a cutoff of 600 eV or four k-points moved r²SCAN's shifts by at most 0.01 eV, or 2% of their mean size. Between gases, such shifts were within about 5% of those of PySCF with all electrons, though each metal had only two or three gases. No larger cell was tried, and no second code has repeated a film.", "lab_check": "Against hydroxyls' measured O 1s shifts in eight crystalline hydroxides and oxyhydroxides, r²SCAN's were 14% (0.16 eV) off on average, mostly too small, which passes our bar of 25%. LAK's and HSE06's were 12% off. In amorphous InGaZnO₄, ZnGa₂O₄ and ZnAl₂O₄, seven separations of O 1s from a metal's line, less the same in that metal's own oxide, were 92% (0.23 eV) off in r²SCAN, which misses that bar, though the sources themselves scatter by 0.1 to 0.3 eV. The shifts of metal–metal bonds in GaSe and InSe had the right sign and were 33% too small, but are too few for a test. No shift at a vacancy or a hydride was checked.", "series": "XPS shifts: added H atoms in amorphous In–Ga oxide (In:Ga = 1:1)", "cell": {"name": "cell 4, site 163", "atoms_with_no_defect": "In36 Ga36 O108", "side_Å": 13.31, "film's_density_g/cm³": 6.02}, "charge": "+1", "hydrogen_is": "a hydroxyl", "atoms_within_4_Å_of_the_defect_or_described_below,_by_their_numbers_in_this_cell,_xyz_in_Å": "H 180: 0.00 0.00 0.00; O 82: 0.66 -0.18 0.70; O 123: -1.10 0.06 -1.39; O 173: -2.08 -0.40 1.41; In 23: 1.50 1.61 1.29; In 27: -0.36 -1.09 2.40; Ga 38: -1.22 -1.77 -1.77; In 4: -2.71 0.78 -0.17; Ga 58: -0.22 1.16 -2.63; O 163: -1.63 2.51 -0.13; O 134: 1.45 0.48 -2.87; Ga 36: 2.84 0.51 -1.69; O 113: 2.84 1.75 -0.33; O 102: 0.39 -2.17 -2.53; Ga 43: 1.78 -2.60 -1.41; O 178: 3.05 -1.26 -1.10; O 93: -2.00 -2.88 -0.49; O 162: 1.00 -3.43 0.12; Ga 53: -2.89 -1.99 0.98; O 135: -0.34 0.65 3.58; O 99: 0.36 3.19 1.76; O 149: 1.50 -1.97 2.70; O 161: -1.43 -2.89 2.09", "atoms": [{"line": "O 1s of atom 82", "is": "a hydroxyl's O", "neighbours_(and_how_many_O_each_metal_has)": "In at 2.07 Å (4 O), In at 2.18 Å (5 O); H at 0.981 Å", "from_the_defect_Å": 0.98, "in_the_perfect_film": "In at 2.00 Å (4 O), In at 2.04 Å (5 O)", "moved_from_there_Å": 0.18, "initial-state_shift_in_r²SCAN_eV": 0.68, "of_which_the_change_from_the_perfect_film_eV": 1.78, "shift_with_the_hole_eV": {"r²SCAN": 1.3, "LAK": 1.44, "HSE06": 1.34}}, {"line": "In 3d of atom 23", "is": "the most changed metal within 4 Å", "neighbours": "O at 2.00, 2.05, 2.07 and 2.11 Å; nearest metal In at 3.16 Å", "from_the_defect_Å": 2.55, "in_the_perfect_film": "O at 2.00, 2.02, 2.10 and 2.14 Å; nearest metal In at 3.19 Å", "moved_from_there_Å": 0.12, "initial-state_shift_in_r²SCAN_eV": 0.08, "of_which_the_change_from_the_perfect_film_eV": 0.57, "shift_with_the_hole_eV": {"r²SCAN": 0.19, "LAK": 0.15, "HSE06": 0.23}}], "other_atoms_within_4_Å": {"columns": "the atom (and its neighbours), its distance from the defect in Å, its initial-state shift in r²SCAN, and the change in that from the perfect film, in eV", "rows": ["O 123 (InGa2) 1.78 0.83 0.45", "O 173 (In2Ga) 2.54 -0.36 0.06", "In 27 (5 O) 2.66 0.07 0.56", "Ga 38 (4 O) 2.78 0.71 0.15", "In 4 (5 O) 2.83 -0.14 0.20", "Ga 58 (4 O) 2.88 0.40 0.15", "O 163 (In3) 3.00 -0.16 0.10", "O 134 (InGa2) 3.25 -0.05 0.03", "Ga 36 (4 O) 3.34 -0.07 0.08", "O 113 (In2Ga) 3.35 -0.03 0.21", "O 102 (InGa2) 3.36 0.69 0.09", "Ga 43 (4 O) 3.45 0.54 0.09", "O 178 (InGa2) 3.48 0.64 0.12", "O 93 (In2Ga2) 3.55 1.05 0.06", "O 162 (InGa2) 3.58 0.72 0.09", "Ga 53 (5 O) 3.65 0.14 0.05", "O 135 (InGa2) 3.65 0.55 0.27", "O 99 (In2Ga) 3.66 -0.26 0.20", "O 149 (InGa2) 3.66 0.28 0.23", "O 161 (In3Ga) 3.84 0.12 0.11"]}, "initial-state_shifts_in_r²SCAN_of_the_cell's_107_O_other_than_a_hydroxyl's": {"mean_change_from_the_perfect_film_of_the_13_within_4_Å_eV": 0.16, "greatest_eV": {"here": 1.05, "at_the_same_sites_in_the_perfect_film": 0.99}, "number_over_+0.8_eV": {"here": 4, "at_the_same_sites_in_the_perfect_film": 1}}, "rough_addition_to_the_shifts_beside_the_defect_if_it_were_alone,_with_no_background_or_free_carriers,_as_a_point_charge_in_the_film's_calculated_static_permittivity_eV": 0.2, "mean_seconds_for_one_hole_on_16_vCPUs,_with_the_last_two_starting_from_r²SCAN's_orbitals": {"the start in PBEsol": 355, "r²SCAN": 508, "LAK": 598, "HSE06": 3024}, "run_times": ["r²SCAN ground state, with core levels and field gradients, in VASP, 2 runs (180 to 181 atoms): 565 to 800 s each on 16 vCPUs (AMD EPYC, Intel Xeon).", "single points with a core hole in r²SCAN, then LAK, then HSE06, in VASP, 2 runs (181 atoms): 4,297 to 4,679 s each on 16 vCPUs (AMD EPYC).", "LAK ground state, with core levels and field gradients, in VASP (181 atoms): 1,010 s on 16 vCPUs (Intel Xeon).", "HSE06 ground state, with core levels and field gradients, in VASP (181 atoms): 2,707 s on 16 vCPUs (AMD EPYC)."]}